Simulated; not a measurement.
{"formula": "Sr2LaCu2GaO7", "space_group": "Ima2", "property": "surface energy and band edges", "of": {"face": "(1 0 0)", "terminations": ["Sr, with O at 0.57 Å beneath it as cut", "Cu, with 2 O at 0.20 Å beneath it as cut"]}, "method": {"name": "r²SCAN on a slab", "program": "dft"}, "notes": ["The cut breaks 26.4 Sr–O (2.72 to 2.79 Å) and 6.6 Cu–O (2.32 Å) bonds per nm², for the two new faces together.", "The slab's two sides differ, so its energy and stress are their means, and any pair of numbers is in the order of the terminations.", "The slab is bare and stoichiometric. A learned potential (PET-OMat) chose its cut.", "The remaining notes are on the crystal's structure and ground state.", "r²SCAN can choose the wrong magnetic order, or give one to a crystal that really has none."], "caution": "Some of these results are doubtful; see the notes after them.", "structure": {"cell": {"a": 23.091, "b": 5.568, "c": 5.45}, "sites": [["Sr", "8c", 0.1532, 0.0179, 0], ["La", "4a", 0, 0, 0.0038], ["Cu", "8c", 0.078, 0.5012, 0.0041], ["Ga", "4b", 0.25, 0.5707, 0.9656], ["O", "4b", 0.25, 0.6263, 0.6219], ["O", "8c", 0.0679, 0.2481, 0.2528], ["O", "8c", 0.071, 0.7502, 0.7547], ["O", "8c", 0.1777, 0.0481, 0.5291]], "relaxed_in": "r²SCAN", "starting_structure": "a calculated one from the Materials Project", "slab": {"atoms": 52, "thickness_A": 23.1, "surface_cell": {"a": 5.45, "b": 5.57, "gamma": 90.0}}}, "values": {"mean_surface_energy_J_per_m2": null, "ionisation_energy_eV": null, "electron_affinity_eV": null}, "ground_state": {"method": "r²SCAN", "program": "dft", "energy_above_hull_meV_per_atom": 0, "magnetic_order": "antiferromagnetic"}, "notes_on_the_results": {"notes": ["As cut, the slab seems to have an electric field inside, from a polar cut or from charge that passes between its sides, and it wasn't relaxed. Another termination of this face needn't have one. Such a field tilts a slab's levels, and makes its energy depend on its thickness. So its figures are unreliable, and none is given as a value.", "The remaining notes are on the crystal's structure and ground state.", "Without a U, the gap in r²SCAN of a compound with moments on an open d shell can be several times too narrow."], "on_the_method": {"known_error": "None applies, since it gives no value."}}, "run_times": {"this_property": ["The learned potential PET-OMat, first guess at the structure, which DFT may not use (26 atoms): 16 s on 4 vCPUs (Intel Xeon).", "The learned potential PET-OMat, screening and relaxations of candidate slabs, 5 runs: from 70 s (at most 96 atoms, 1 face) to 4.3 min (at most 200 atoms, 6 faces) on 16 vCPUs, summing to 12 min.", "r²SCAN single point, 24 runs (spin-polarised): from 43 s (26 atoms, 96 k-points) to 16 min (130 atoms, 12 k-points, cell with vacuum) on 16 vCPUs, summing to 2.4 h.", "r²SCAN single point, 7 runs (spin-polarised, cell with vacuum): from 12 min (130 atoms, 40 k-points) to 45 min (156 atoms, 28 k-points) on 32 vCPUs, summing to 2.4 h.", "r²SCAN single point (26 atoms, 9 k-points, spin-polarised, cell with vacuum): 37 s on 4 vCPUs (AMD EPYC).", "r²SCAN relaxation in a fixed cell, 8 runs (spin-polarised, cell with vacuum): from 40 s (26 atoms, 20 k-points, 5 steps) to 13 min (104 atoms, 15 k-points, 5 steps) on 16 vCPUs (AMD EPYC), summing to 38 min.", "r²SCAN relaxation in a fixed cell, 3 runs (spin-polarised, cell with vacuum): from 10 min (130 atoms, 21 k-points, 6 steps) to 19 min (156 atoms, 15 k-points, 7 steps) on 32 vCPUs (AMD EPYC), summing to 41 min.", "HSE06 single point with band energies (26 atoms, 25 k-points, bands at 5 k-points, spin-polarised): 2.6 min on 16 vCPUs (AMD EPYC).", "r²SCAN single point with band energies (26 atoms, 25 k-points, bands at 1 k-point, spin-polarised): 56 s on 4 vCPUs (AMD EPYC).", "r²SCAN single point with band energies, 2 runs (spin-polarised): 27 s (26 atoms, 64 k-points, bands at 1 k-point) and 3.4 min (52 atoms, 36 k-points, bands at 38 k-points, cell with vacuum) on 16 vCPUs (AMD EPYC).", "HSE06 single point (104 atoms, 6 k-points, spin-polarised, cell with vacuum): 24 min on 32 vCPUs (Intel Xeon).", "HSE06 single point, 3 runs (spin-polarised, cell with vacuum): from 2.1 min (26 atoms, 9 k-points) to 31 min (78 atoms, 8 k-points) on 16 vCPUs (AMD EPYC), summing to 63 min.", "Together these used 182 vCPU-hours.", "These runs were for 7 cuts of its faces together."]}}